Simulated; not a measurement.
{"property": "formation energy and charge levels of a defect in a 2D semiconductor or insulator", "host": "monolayer WSe₂ (2H) under 4% biaxial tension", "formula": "WSe2", "defect": "the atoms of O₂ on a site of Se", "symbol": "O₂_Se", "series": ["Groups on a site of Se, in monolayer WSe₂ under 4% biaxial tension, with what is put in changing", "O₂_Se in monolayer WSe₂, with the biaxial strain changing"], "method": "Plane-wave PAW DFT in our DFT code, on a free-standing monolayer that repeats only in its plane, with no symmetry and no vibrations. r²SCAN+rVV10 made 83 rough relaxations in a cell of 48 sites at one k-point, from different sites, remade bonds, random moves and net spins, and from the lowest neutral shapes among 120 relaxations in a learned potential. The search had no starts from the learned potential PET-MAD. In 3,051 other cases its starts gave a neutral form over 0.1 eV (4% of a typical gap) below the other first starts' in 1.0%, and such a form of another defect in 2.4%. That test covered only neutral states. r²SCAN+rVV10 relaxed the lowest few at each charge in the main cell of 108 sites at Γ, and HSE06, which has no dispersion here, relaxed the lowest few of those, and each charge's shape at the next. r²SCAN+rVV10 also tried HSE06's lowest. rev-vdW-DF2 relaxed only r²SCAN+rVV10's lowest, or failing that HSE06's. Each of these three functionals has its own lattice, which is strained and held. Forces were brought under 0.025 eV/Å. The charges from −2 to +2 were tried. The screened hybrid is a single point on HSE06's structure. It is r²SCAN with a share of exact exchange that follows the sheet's calculated screening, from 6% at short range to 100% at long range. Spin–orbit coupling is only in the values that name it, which are single points with any moment along the normal. Each listed charge's lowest state in the main cell was tested by our DFT code's search for lower electronic states. A charged cell is corrected to a lone defect by our own form of the dielectric-slab correction (after Komsa and others, Phys. Rev. X 4, 031044), with r²SCAN+rVV10's static polarisabilities and the far atoms' potentials.", "lab_check_and_known_error": "This kind missed its lab check for levels, sites and ionisation energies, and passed it for the type of doping. The levels were measured by tunnelling in Mo and W dichalcogenides on substrates, while these sheets are free, and are themselves uncertain by 0.1 to 0.35 eV. With spin–orbit shifts added, HSE06's one-electron levels missed 21 measured depths by 0.30 eV on average (14% of the gap, against a mark of 10%), mostly by being shallower, and ordered 87% of clearly different pairs rightly. Its charge transition levels missed 12 by 0.29 eV (15%), the screened hybrid's by 0.27 (14%), and both ordered only 55% rightly. HSE06 had the measured type of doping in 24 of 26 cases, and the site, shape or spin in 10 of 14, some of them measured on thicker crystals, and two hosts' ionisation energies missed by 3% on average. Before doubtful measurements were set aside those were 25 of 29, 10 of 15 and, for three hosts, 6%. No formation energy was checked against a measurement. In r²SCAN+rVV10, and mostly in Mo and W dichalcogenides, a cell about twice as large moved formation energies and levels by 0.02 eV on average (under 1% of the mean energy or gap), though a shallow carrier's can move by 0.2. In that functional VASP repeated 49 formation energies to 0.02 eV on average (0.7% of their mean size), and 99 levels to under 0.01 eV (0.3% of the gap). In 59 cases from across this kind, a search with three times the starts found an HSE06 state that was over 0.1 eV lower (4% of a typical gap) at 10 of 195 charges, by up to 0.85 eV, though at none in a Mo or W dichalcogenide.", "definitions": "A defect counts as named while its guests stay near their sites and no other atom leaves its own by most of a bond. Other defects of the same atoms, such as swaps, weren't searched in full. Charge transition levels are thermodynamic, between the lowest shapes and spins found at each charge, and include the weakly screened energy of charging a sheet in vacuum. Of the band gaps, only the screened hybrid's and G₀W₀'s have that energy too, so a level just beyond another method's edge (a negative depth) can be inside a free sheet's gap. The screened hybrid's depths can be a few tenths of an eV too large, as its gap is mostly wider than G₀W₀'s and lacks spin–orbit coupling. A substrate or a dielectric would narrow the gap, and make donors and acceptors shallower. A carrier spreads over the cell if its mean weight on the outer half of the atoms is over 60% of that on all. A charge that is only such a carrier isn't counted, and a method that doesn't hold a charge has no value for its levels. A defect that is positive at mid-gap acts as a donor, and one that is negative as an acceptor, while a neutral one may still be a deep trap. There two charges are given where a level lies within 0.1 eV, and a neutral defect's spread carrier counts as given up. The screening length is 2π times the in-plane polarisability. One-electron levels are Kohn–Sham eigenvalues above that method's valence band, aligned by the far atoms with no charge correction. They're among the ten bands on either side of the last filled one, less those that spread over the cell. Without spin or spin–orbit coupling each holds two electrons. HSE06's solid reservoirs have r²SCAN+rVV10's cells, which are scaled to its own minimum unless they hold layers, chains or molecules. In a limit that is rich in one of the host's elements, the monolayer sets the other's, and no further compound is considered. A method in which the monolayer is unstable against its elements has no such limits. Heights count from the bent sheet, and nearest atoms are in Å from the defect's middle, with z along the normal. Moments are Hirshfeld's. A small v is a vacancy.", "notes": ["At the charge +2, HSE06 didn't hold a further hole at the defect.", "At the charge +1, HSE06 didn't hold a further hole at the defect.", "At the charge -2, HSE06 didn't hold a further electron at the defect."], "host_values": {"lattice_constants_Å": {"HSE06": [3.419], "r²SCAN+rVV10": [3.431], "rev-vdW-DF2": [3.437]}, "bonds_in_HSE06_Å": {"W–Se": [2.55]}, "band_gap_eV": {"HSE06": 1.49, "screened hybrid": 1.95, "r²SCAN+rVV10": 1.12, "rev-vdW-DF2": 1.09, "r²SCAN+rVV10 with spin–orbit coupling": 0.96}, "valence_band_from_the_vacuum_eV": {"HSE06": -5.59, "screened hybrid": -5.85, "r²SCAN+rVV10": -5.4, "rev-vdW-DF2": -5.42, "r²SCAN+rVV10 with spin–orbit coupling": -5.26}, "static_screening_length_in_r²SCAN+rVV10_Å": 47.7, "formation_energy_eV_per_formula_unit": {"HSE06": -1.8, "r²SCAN+rVV10": -1.48, "rev-vdW-DF2": -1.35}}, "formation_energy_when_neutral_eV": {"from O₂ gas and solid Se (P3_121)": {"HSE06": -1.31, "r²SCAN+rVV10": -2.22, "rev-vdW-DF2": -2.4}, "on the two limits": "They are lower bounds, since a guest's own compounds with the host's elements may form first, which can raise them by several eV.", "W-rich, with O from O₂ gas": {"HSE06": -2.22, "r²SCAN+rVV10": -2.96, "rev-vdW-DF2": -3.08}, "Se-rich, with O from O₂ gas": {"HSE06": -1.31, "r²SCAN+rVV10": -2.22, "rev-vdW-DF2": -2.4}}, "charge_with_the_Fermi_level_at_mid_gap": {"HSE06": "0", "screened hybrid": "0", "r²SCAN+rVV10": "0", "rev-vdW-DF2": "0"}, "charges_stable_within_the_gap": {"HSE06": [0], "screened hybrid": [0]}, "charge_transition_levels": [{"transition": "(0/-1)", "caution": "Some of these results are doubtful; see the notes after them.", "from_the_vacuum_eV": {"HSE06": -3.72, "screened hybrid": -3.72, "r²SCAN+rVV10": -3.76, "r²SCAN+rVV10 with spin–orbit coupling": -3.75}, "above_the_valence_band_eV": {"HSE06": 1.87, "screened hybrid": 2.12, "r²SCAN+rVV10": 1.65, "r²SCAN+rVV10 with spin–orbit coupling": 1.51}, "below_the_conduction_band_eV": {"HSE06": -0.38, "screened hybrid": -0.17, "r²SCAN+rVV10": -0.53, "r²SCAN+rVV10 with spin–orbit coupling": -0.55}, "notes_on_the_results": {"caution": ["At the charge -1 the carrier is lower when spread over the cell in HSE06 and r²SCAN+rVV10, where a higher state that holds it is counted."]}}], "agreement_of_the_methods": "HSE06, r²SCAN+rVV10 and rev-vdW-DF2 agree on the sign of the formation energy from the elements, and span 1.09 eV, or 45% of the largest. HSE06, screened hybrid, r²SCAN+rVV10 and rev-vdW-DF2 agree on its charge at mid-gap. From the vacuum, the 3 functionals' (0/-1) levels span 0.04 eV, or 3% of HSE06's gap.", "states": [{"charge": 0, "method": "HSE06", "net_spin_μB": 0, "structure": "One O lies 0.66 Å inwards and 0.19 Å sideways from a site of Se, with 3 W at 2.00 and 2.20 (×2) Å. One O lies 0.06 Å from the sheet's middle plane, in a hollow, with 3 W at 1.98 (×2) and 2.04 Å.", "Bader_charges_e": ["O -1.15", "O -1.19"], "one_electron_levels_in_the_gap_eV": {"HSE06": [], "r²SCAN+rVV10 with spin–orbit coupling": []}, "nearest_atoms": ["O 0.92 0.53 0.91", "O -0.92 -0.53 0.03", "W 0.83 -1.44 -0.06", "W -0.83 1.44 -0.06", "W 2.42 1.40 -0.10", "W -2.69 -1.55 0.00", "Se -2.73 0.54 1.62", "Se -0.90 -2.64 1.62", "Se -2.75 0.53 -1.64", "Se -0.91 -2.65 -1.63", "Se 0.86 0.49 -1.88", "Se 2.45 3.34 1.57", "Se 4.12 0.45 1.57", "Se 2.45 -2.46 1.61", "Se -0.91 3.35 1.61", "W 0.75 4.36 -0.04", "W 4.15 -1.53 -0.04"]}, {"charge": -1, "method": "HSE06", "net_spin_μB": 1, "structure": "One O lies 0.51 Å inwards and 0.54 Å sideways from a site of Se, with 2 W at 1.95 and 1.97 Å. From it, that site's other neighbours are 1 W at 2.99 Å. One O lies 0.16 Å from the sheet's middle plane, in a hollow, with 3 W at 2.03 (×2) and 2.07 Å.", "largest_moments_μB": ["W 0.82", "W -0.09", "W 0.09"], "Bader_charges_e": ["O -1.11", "O -1.19"], "one_electron_levels_in_the_gap_eV": {"HSE06": ["0.13: up, filled, 61% on W, 33% on Se, 6% on O", "0.73: up, filled, 61% on W, 27% on Se, 13% on O", "0.08: down, filled, 62% on W, 32% on Se, 6% on O", "0.19: down, filled, 65% on W, 30% on Se, 5% on O"], "r²SCAN+rVV10 with spin–orbit coupling": ["0.01: filled", "0.09: filled", "0.74: filled"]}, "charge_correction_eV": 0.7, "nearest_atoms": ["O 0.82 0.76 1.09", "O -0.82 -0.76 0.14", "W 2.36 1.29 0.00", "W -0.78 1.26 0.05", "W 0.78 -1.95 -0.18", "W -2.65 -1.74 0.05", "Se -0.92 -2.94 1.61", "Se -2.71 0.35 1.67", "Se 0.86 0.21 -1.75", "Se -2.70 0.31 -1.57", "Se -1.05 -2.90 -1.69", "Se 2.44 3.25 1.62", "Se -0.93 3.24 1.64", "Se 4.06 0.23 1.60", "Se 2.42 -2.76 1.56", "W 0.74 4.22 -0.02"]}], "lowest_neutral_shapes_of_the_search": [{"method": "r²SCAN+rVV10, roughly, in the small cell", "above_the_lowest_eV": 0.0, "net_spin_μB": 0, "structure": "One O lies 0.65 Å inwards and 0.20 Å sideways from a site of Se, with 3 W at 2.01 and 2.21 (×2) Å. One O lies 0.09 Å from the sheet's middle plane, in a hollow, with 3 W at 1.98 (×2) and 2.04 Å."}, {"method": "r²SCAN+rVV10, roughly, in the small cell", "above_the_lowest_eV": 1.02, "net_spin_μB": 0, "structure": "One O lies 0.64 Å inwards and 0.19 Å sideways from a site of Se, with 3 W at 2.04 (×2) and 2.12 Å. One O lies 0.16 Å beyond the sheet's outer plane of atoms, bridging two atoms, with 1 Se at 1.76 Å and 1 W at 2.00 Å. Of the host's atoms, these have drawn together: W–W from 3.43 to 3.07 Å. Of the host's atoms, these have drawn apart: Se–W from 2.56 to 3.27 Å."}, {"method": "r²SCAN+rVV10, roughly, in the small cell", "above_the_lowest_eV": 1.49, "net_spin_μB": 0, "structure": "One O lies 0.64 Å inwards from a site of Se, with 3 W at 2.08 (×2) and 2.10 Å. One O lies 1.51 Å beyond the sheet's outer plane of atoms, in line with a site of Se along the normal, with 1 Se at 1.65 Å."}, {"method": "r²SCAN+rVV10, roughly, in the small cell", "above_the_lowest_eV": 2.35, "net_spin_μB": 0, "structure": "One O lies 0.43 Å inwards and 0.63 Å sideways from a site of Se, with 1 O at 1.47 Å and 2 W at 2.11 Å. From it, that site's other neighbours are 1 W at 2.95 Å. One O lies 0.79 Å sideways from a site of Se, with 1 O at 1.47 Å and 1 W at 2.01 Å."}], "run_times": ["r²SCAN+rVV10 single point in our DFT code (48 atoms): 34 s on 4 vCPUs (Intel Xeon).", "r²SCAN+rVV10 rough relaxations of the search, up to eight in turn, in our DFT code, 15 runs (49 atoms): 61 to 1,992 s each on 4 vCPUs (AMD EPYC 9755).", "relaxations with a learned potential, and not DFT (49 atoms): 3 s on one shared H100.", "r²SCAN+rVV10 single point in our DFT code, 4 runs (108 to 109 atoms): 101 to 209 s each on 16 vCPUs (AMD EPYC 9755, Intel Xeon).", "r²SCAN+rVV10 relaxation in our DFT code, 9 runs (109 atoms): 168 to 589 s each on 16 vCPUs (AMD EPYC 9755, Intel Xeon 6975P-C, Intel Xeon Platinum 8488C).", "HSE06 single point in our DFT code (108 atoms): 774 s on 16 vCPUs (Intel Xeon).", "HSE06 relaxation in our DFT code, 7 runs (109 atoms): 16 to 46 s each on one H100.", "HSE06 search for a lower electronic state in our DFT code, 2 runs (109 atoms): 67 to 80 s each on one H100.", "r²SCAN+rVV10 search for a lower electronic state in our DFT code, 2 runs (109 atoms): 694 to 1,040 s each on 16 vCPUs (AMD EPYC 9755).", "screened hybrid single point in our DFT code (108 atoms): 39 s on one H100.", "screened hybrid single point with a search for a lower electronic state in our DFT code, 2 runs (109 atoms): 56 to 163 s each on one H100.", "rev-vdW-DF2 single point in our DFT code (108 atoms): 129 s on 16 vCPUs (Intel Xeon).", "rev-vdW-DF2 relaxation with a search for a lower electronic state in our DFT code, 2 runs (109 atoms): 140 to 1,040 s each on 16 vCPUs (AMD EPYC 9755).", "r²SCAN+rVV10 spin–orbit single point in our DFT code (108 atoms): 14 s on one H100.", "r²SCAN+rVV10 spin–orbit single point with a search for a lower electronic state in our DFT code, 2 runs (109 atoms): 25 to 64 s each on one H100."]}